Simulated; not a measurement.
{"property": "binding of a point defect to a dislocation", "host": "Si", "host_structure": "diamond-cubic", "dislocation": "Frank partial of vacancy type", "burgers_vector": "1/3⟨111⟩, 3.14 Å long", "line": "⟨110⟩", "fault_plane": "{111}", "form": "5/7 ring, with every atom fourfold (rings as seen along the line), which in r²SCAN lies 0.07 eV/Å above the lowest form found", "defect": "interstitial Ca", "series": ["Interstitials at the Frank partial of vacancy type in Si, by defect", "Interstitial Ca at the dislocations of Si, by dislocation", "Interstitial Ca at the Frank partial of vacancy type in diamond-cubic elements, by host"], "definition": "The defect's energy in the perfect crystal less that at its best place found at the core, each over the same cell without it, so that a positive value means attraction. The defect is defined by the atoms added and removed, and may take any shape. The main value has the Fermi level at the middle of each method's own gap, and on each side the charge that HSE06 makes stable there, among those found. The cores' own bands keep their filling.", "cell": "A periodic cell of 616 atoms, 15.4 Å long along the line, has two straight dislocations of opposite sign, joined by a ribbon of intrinsic stacking fault. Each lies 16 Å from the nearest other, and the cell was strained to cancel its mean stress, except along the line. One dislocation takes the defect.", "method": "Plane-wave PAW DFT in our DFT code, at 0 K, with no vibrations or spin–orbit coupling. Every run has a cutoff of 330 eV (the middle of its fade, and below the program's default for many elements) and Gaussian smearing of 0.01 eV. r²SCAN relaxed the structures, at its own lattice. The values in HSE06 and a dielectric-dependent r²SCAN hybrid (8.5% exact exchange, which is 1/ε∞ in r²SCAN) are single points on those. Each supercell's energy follows our DFT code's search for lower electronic states, magnetic ones included. The reference is a perfect supercell of 576 atoms with the same length along the line. Forces are under 0.02 eV/Å, at the k-point (¼, ¼, ¼). Charged cells have Kumagai and Oba's correction, with r²SCAN's static permittivity (a mean of 11.7), and the two cells are aligned by the potential at the atoms farthest from the cores. A charge counts only where our own test finds its carriers bound to the defect, and not spread through the cell or along a core. A carrier that only a hybrid's own relaxation would trap is missed.", "search": "At the core the learned potential PET-MAD made 96 relaxations, from unlike hollows and other places and from random leaps. At each charge of the main search another learned potential relaxed 76 starts. In 136 more in all, the interstitial had changed places with a near atom. DFT relaxed 17 structures: the lowest of those, and at other charges its own lowest. The perfect crystal was searched likewise, with 7 in DFT.", "known_errors": "This kind of calculation missed its small check against measurements. In Si, r²SCAN binds neutral O 44% and neutral B 90% more strongly than measured, and neutral Au 53% more weakly, though measurements average over sites. A weaker check of sites, mostly against images of nitride alloys, passed with 9 of 10: in eight cases in GaN, AlN and diamond (four from one experiment) r²SCAN puts the solute on the observed side of the core, as its size alone would, and in GaN it picks the dislocation that gathers more Al, but not the one that gathers more Mg. Binding energies in other hosts, and the charge levels, are unchecked. In 15 repeats, a cell with 1.8 times the atoms changed r²SCAN's binding by 0.025 eV (3%) on average, and by up to 0.08 eV (20%) for a charged dopant in GaAs. In 5, a longer line changed it by 0.016 eV (1%) on average. In 29 random cases, two searches from different seeds, one twice as wide and neither with exchanges of atoms, gave main values within 0.05 eV in 25. For a vacancy and an interstitial in SiC they differed by 0.6 and 0.7 eV (19 and 66%). In 6 cases the energy at some charge differed by over 0.1 eV, so the other charges and the levels are less sure. On 67 bindings in 14 semiconductors, r²SCAN in VASP differed by 0.024 eV (2%) on average, and at most by 0.18 eV (43%), for Cu in InP. That leaves out five in which VASP ended in another spin state, and those in which it gave no value. In 58 tests of r²SCAN, PBEsol and RPBE on small cells, these settings gave forces within 0.5% of those at 600 eV with the default cores.", "charge": {"at_the_core": 1, "in_the_perfect_crystal": 2}, "binding_energy_eV": {"r²SCAN": 2.07, "HSE06": 1.89, "dielectric-dependent r²SCAN hybrid": 2.06}, "agreement": "All find attraction. They span 0.18 eV, or 9% of their mean size.", "by_charge": {"+2": {"r²SCAN at the core": "10 Si at 2.77–3.40 Å, 0.0 μB", "r²SCAN in the perfect crystal": "10 Si at 2.58–2.84 Å, 0.0 μB", "binding_eV": {"r²SCAN": 1.78, "HSE06": 1.7}}, "+1": {"r²SCAN at the core": "10 Si at 2.75–3.39 Å, 1.0 μB", "r²SCAN in the perfect crystal": "10 Si at 2.57–2.84 Å, 1.0 μB", "binding_eV": {"r²SCAN": 2.24, "HSE06": 2.23}}, "0": {"r²SCAN at the core": "10 Si at 2.72–3.35 Å, 0.0 μB", "r²SCAN in the perfect crystal": "8 Si at 2.75–3.09 Å, 0.0 μB, and metastable, as freeing carriers to a band gains 0.30 eV"}, "−2": {"r²SCAN at the core": "leaves electrons in a band", "r²SCAN in the perfect crystal": "not calculated"}}, "charge_levels": {"about": "Transitions between the charges that count, in eV above the perfect crystal's valence edge, so with no shallow, hydrogen-like ones. HSE06 has only the charges that r²SCAN makes stable, or nearly so, in or near its gap, at the core or in the crystal. The core's are given only within the window in which the clean core stays neutral, as judged by the clean array's bands and by opening a bond to trap two carriers.", "r²SCAN": {"crystal's_gap": 0.77, "in_the_perfect_crystal": {"+2/+1": 0.57}, "window": [0.15, 0.54], "at_the_core": {"+1/0": 0.4}, "binding_eV_with_the_Fermi_level_at_the_window's_ends": [1.83, 2.35]}, "HSE06": {"crystal's_gap": 1.15, "in_the_perfect_crystal": {"+2/+1": 0.92}, "window": [0.17, 0.92], "at_the_core": {"+2/+1": 0.38, "+1/0": 0.63}, "binding_eV_with_the_Fermi_level_at_the_window's_ends": [1.7, 2.52]}}, "by_place": {"about": "r²SCAN's binding at each unlike place that it relaxed, with the charge +2 there and in the perfect crystal.", "columns": ["x from the core's middle (Å)", "y", "the clean site's volume (% over the crystal's)", "nearest atoms", "binding (eV)"], "rows": [[0.1, -1.7, 0.5, "10 Si at 2.77–3.40 Å", 1.78], [3.8, 1.3, 6.5, "12 Si at 2.67–3.22 Å", 1.69], [0.4, -2.3, 3.7, "9 Si at 2.63–3.11 Å", 1.54]]}, "structures_in_r²SCAN": {"about": "Of the main states. Atoms are given in Å from the guest, with z along the line, and at the core y normal to {111}. The crystal's nearest neighbours are 2.36 Å apart. An interstitial's clean site is the six nearest atoms of the clean cell. A Löwdin charge depends on its basis, and suits only a comparison of the two places.", "clean_core": {"period_ang": 3.85, "in_7.70_ang_of_line": {"rings_of_3_4_5_or_7_atoms": {"5": 4, "7": 6}, "atoms_without_their_four_usual_neighbours": {}}, "shortest_and_longest_bonds_ang": {"Si–Si": [2.26, 2.56]}, "least_and_greatest_bond_angle_deg": [85, 134]}, "at_the_core": {"ang_from_the_core's_middle": 1.6, "side": "level with its middle", "clean_site's_Voronoi_volume_percent_over_the_crystal's": 0.0, "electron's_potential_energy_at_the_clean_site_over_the_far_atoms'_eV": -0.01, "nearest_atoms": "10 Si at 2.75–3.39 Å", "host_atoms_that_moved_over_0.3_bonds": 2, "Lowdin_charge_e": 1.73, "moment_added_to_the_cell_muB": 1.0, "guest's_Hirshfeld_moment_muB": 0.1, "charge_correction_eV": 0.07, "atoms": ["Ca 0.00 0.00 0.00", "Si 1.34 -2.36 -0.42", "Si -0.73 1.56 2.22", "Si -0.84 1.85 -2.00", "Si 2.61 0.72 -0.94", "Si -2.35 -0.24 1.89", "Si -1.27 2.79 0.14", "Si -2.26 -0.17 -2.07", "Si -0.87 -3.25 -0.25", "Si 1.38 0.69 3.01", "Si 2.61 1.78 1.24", "Si 1.42 1.93 -2.51", "Si -3.47 0.23 -0.11", "Si -2.05 -2.55 1.69", "Si -2.03 -2.51 -2.14", "Si 2.43 -2.69 1.59", "Si 1.21 -1.82 3.41"]}, "in_the_perfect_crystal": {"nearest_atoms": "10 Si at 2.58–2.84 Å", "host_atoms_that_moved_over_0.3_bonds": 0, "Lowdin_charge_e": 1.78, "moment_added_to_the_cell_muB": 0.0, "charge_correction_eV": 0.28, "atoms": ["Ca 0.00 0.00 0.00", "Si 1.22 -0.86 2.10", "Si 1.22 -0.86 -2.10", "Si 0.00 2.58 0.00", "Si -2.43 -0.86 0.00", "Si -2.31 1.63 0.00", "Si 1.16 1.63 2.00", "Si 1.16 1.63 -2.00", "Si -1.15 -1.64 2.00", "Si -1.15 -1.64 -2.00", "Si 2.32 -1.64 0.00"]}}, "run_times": ["r²SCAN relaxation of the host alone in the dipole's cell, with a search for lower electronic states, in our DFT code (616 atoms): 462 s on 32 vCPUs (AMD EPYC).", "a search of a defect's sites and shapes, with the learned potential PET-MAD, 2 runs (576 to 616 atoms): 355 to 376 s each on 16 vCPUs (AMD EPYC).", "r²SCAN relaxation of the defect in the dipole's cell, with a search for lower electronic states, in our DFT code, 17 runs (617 atoms): 28 to 59 s each on one H100.", "relaxations with a learned potential, and not DFT, 12 runs (577 to 617 atoms): 4 to 20 s each on one shared H100.", "r²SCAN relaxation of the host after the guest has left, in the dipole's cell, with a search for lower electronic states, in our DFT code, 5 runs (616 atoms): 29 to 35 s each on one H100.", "HSE06 single point of the defect in the dipole's cell, with a search for lower electronic states, in our DFT code, 3 runs (617 atoms): 52 to 57 s each on one H100.", "HSE06 single point of the host alone in the dipole's cell, with a search for lower electronic states, in our DFT code (616 atoms): 51 s on one H200.", "r²SCAN relaxation of carriers that the clean core traps, in the dipole's cell, with a search for lower electronic states, in our DFT code, 2 runs (616 atoms): 401 to 707 s each on 32 vCPUs (AMD EPYC).", "dielectric-dependent r²SCAN hybrid single point of the defect in the dipole's cell, with a search for lower electronic states, in our DFT code (617 atoms): 77 s on one H100.", "dielectric-dependent r²SCAN hybrid single point of the host alone in the dipole's cell, with a search for lower electronic states, in our DFT code (616 atoms): 67 s on one H200.", "r²SCAN relaxation of the host alone in the perfect supercell, with a search for lower electronic states, in our DFT code (576 atoms): 321 s on 32 vCPUs (AMD EPYC).", "r²SCAN relaxation of the defect in the perfect supercell, with a search for lower electronic states, in our DFT code, 7 runs (577 atoms): 25 to 145 s each on one H100.", "HSE06 single point of the defect in the perfect supercell, with a search for lower electronic states, in our DFT code, 3 runs (577 atoms): 47 to 63 s each on one H100.", "HSE06 single point of the host alone in the perfect supercell, with a search for lower electronic states, in our DFT code (576 atoms): 47 s on one H100.", "dielectric-dependent r²SCAN hybrid single point of the defect in the perfect supercell, with a search for lower electronic states, in our DFT code (577 atoms): 62 s on one H100.", "dielectric-dependent r²SCAN hybrid single point of the host alone in the perfect supercell, with a search for lower electronic states, in our DFT code (576 atoms): 56 s on one H200."]}